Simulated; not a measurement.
{"formula": "Cs2Rb2ZnAs2", "space_group": "R-3m", "property": "effective masses", "method": {"name": "r²SCAN+rVV10 without spin–orbit coupling or phonons, as the bare bands' conductivity masses, averaged over each edge's carriers at 300 K", "program": "The DFT code and BoltzTraP2 26.3.1", "known_error": "In our tests against HSE06 with spin–orbit coupling, r²SCAN's mean masses were 8% off for the electrons of 12 semiconductors and 13% off for the holes of nine, which were mostly too light."}, "notes": ["A carrier's mass is the harmonic mean over directions.", "The distance to the next band is the least at one k-point, among the states within 0.1 eV of the edge.", "Coordinates of k are in the reciprocal axes of the conventional cell."], "caution": "The crystal's structure or ground state is in some doubt; see the notes after the results.", "values": {"electron_mass_mₑ": 0.29, "electron_masses_by_direction_mₑ": {"in the ab plane": 0.28, "along c": 0.3}, "electron_density_of_states_mass_mₑ": 0.28, "effective_density_of_conduction_states_at_300_K_per_cm3": 3.8e+18, "conduction_bottom_at": "Γ", "distance_to_the_next_conduction_band_eV": 1.43, "hole_mass_mₑ": 1.6, "hole_masses_by_direction_mₑ": {"in the ab plane": 1.9, "along c": 1.2}, "hole_density_of_states_mass_mₑ": 3.2, "effective_density_of_valence_states_at_300_K_per_cm3": 1.5e+20, "valence_top_at": "zone-boundary point k = (0.5, 0, 0.5)", "distance_to_the_next_valence_band_eV": 0.28}, "structure": {"cell": {"a": 5.998, "c": 28.528}, "sites": [["Cs", "6c", 0, 0, 0.207], ["Rb", "6c", 0, 0, 0.3761], ["Zn", "3a", 0, 0, 0], ["As", "6c", 0, 0, 0.08]], "relaxed_in": "r²SCAN+rVV10", "starting_structure": "a calculated one from the Open Quantum Materials Database"}, "ground_state": {"method": "r²SCAN+rVV10", "program": "dft", "energy_above_hull_meV_per_atom": 2, "magnetic_order": "none"}, "notes_on_the_results": {"notes": ["The remaining notes are on the crystal's structure and ground state.", "At its size, the gap in r²SCAN+rVV10 is typically 20 to 40% too narrow, by our tests, and can be under half the real one."]}, "run_times": {"this_property": ["r²SCAN+rVV10 single point with band energies, 2 runs (7 atoms, 108 k-points): 16 s (bands at 28 k-points) and 16 s (bands at 29 k-points) on 4 vCPUs (Intel Xeon).", "r²SCAN+rVV10 single point with band energies, 4 runs (7 atoms, 108 k-points): from 5 s (bands at 127 k-points) to 13 s (bands at 320 k-points) on 16 vCPUs (AMD EPYC), summing to 38 s.", "BoltzTraP2, band interpolation and Boltzmann transport (7 atoms, 3 bands, 321 irreducible k-points): 11 s on 4 vCPUs (AMD EPYC).", "Together these used 13 vCPU-minutes."]}}